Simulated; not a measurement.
{"material": "amorphous GeMgO₃ on GaN", "family": "amorphous insulators on GaN and silicon carbide", "design": {"channel": "GaN", "host": "Ge", "guest": "Mg", "share": 0.5, "nitrogen": 0}, "what": "one periodic stack of amorphous GeMgO₃ and GaN(0001), with two interfaces", "formula": "Ga120Mg25Ge25H18N120O84", "method": "Quenched from the melt with the learned potential PET-MAD, and partly relaxed in r²SCAN with the channel's inner planes held. The barriers use this stack's line-up, HSE06 edges for the channel, and dielectric-dependent PBE0 edges for the vibrating glass. The channel is two mirrored halves, whose backs are capped with hydrogen and face each other across a gap.", "check_against_measurements": {"summary": "Barriers for holes were compared with 18 photoemission values from three groups, mostly of simple oxides on GaN. A change of insulator within one group's values was 0.63 eV off, against 1.03 eV for predicting no change, but among the metal oxides alone it was hardly better than predicting no change. Barriers for electrons failed the same check (1.6 eV off, no better than no change), and oxynitrides, the interface's own dipole and the other properties are unchecked.", "properties": {"barrier for holes": {"bar": "missed, with an error in a change of 0.63 eV, where 0.5 was allowed and predicting no change gives 1.03", "least_change_taken_as_resolved": "0.65 eV"}}, "failed": {"barrier for electrons": "an error in a change of 1.63 eV, against a bar of 0.50 and 1.60 for predicting no change"}}, "known_limit": "Against 12 measured cases on GaN and SiC, ten of this method's conduction edges were within about 0.8 eV, as often high as low. MgO's was about 3 eV too low, and that of an oxide of Al and Ti 1.5 eV too high. So a change in the barrier for electrons between insulators was no better than predicting none.", "caveats": ["By our own rule, a cell is partly crystallised if its cations' strongest Bragg peak is over half a perfect crystal's. Glassy ones have 0.15 to 0.4 of it, and some lie between.", "The hybrid's gaps of these glasses can miss those of real films by about 2 eV either way. Silica's is 9.9 eV against a measured 8.9 (Afanas'ev and Stesmans, 2000), and MgO's barriers on GaN are 2.3 eV for holes and 0.1 for electrons, against a measured 1.2 and 2.8 (Supardan and colleagues, 2019)."], "against_photoemission": "This very pair wasn't compared. In the check's MgO on GaN, the insulator's conduction edge over the channel's valence edge is 2.91 eV below one group's measured value, and the barrier for holes is 1.12 eV above one group's measured value. This design may miss by another amount.", "quench_ps": 14.1, "partly_crystallised": false, "strongest_bragg_peak_of_the_cations": 0.233, "barriers_ev": {"electrons": 0.593, "holes": 2.18}, "r2scan_gap_at_one_k_point_ev": 2.424, "largest_force_left_ev_angstrom": 0.057, "structure_from_learned_potential": {"lattice_angstrom": [[9.567, 5.524, 0.0], [-9.567, 5.524, 0.0], [0.0, 0.0, 47.303]], "sites_fractional": [["Ga", 0.0026, 0.5028, 0.5908], ["Ga", 0.1715, 0.838, 0.5962], ["Ga", 0.0083, 0.0025, 0.5912], ["Ga", 0.1687, 0.3324, 0.5917], ["Ga", 0.3283, 0.6603, 0.5949], ["Ga", 0.3401, 0.1702, 0.5909], ["Ga", 0.5067, 0.4997, 0.595], ["Ga", 0.671, 0.8342, 0.5934], ["Ga", 0.507, 0.0063, 0.5948], ["Ga", 0.6718, 0.3342, 0.5926], ["Ga", 0.8388, 0.6699, 0.5912], ["Ga", 0.8395, 0.1687, 0.5921], ["N", 0.1696, 0.6712, 0.5801], ["N", 0.3374, 0.0003, 0.5803], ["N", 0.1716, 0.1684, 0.5776], ["N", 0.3394, 0.4995, 0.5804], ["N", 0.4992, 0.8319, 0.5823], ["N", 0.508, 0.3376, 0.5792], ["N", 0.6692, 0.6668, 0.5795], ["N", 0.8379, 0.9997, 0.5795], ["N", 0.6723, 0.1688, 0.579], ["N", 0.8365, 0.5014, 0.5785], ["N", 0.007, 0.835, 0.5793], ["N", 0.0043, 0.3375, 0.5788], ["Ga", 0.1677, 0.6683, 0.5387], ["Ga", 0.3335, 0.9993, 0.5389], ["Ga", 0.1672, 0.1669, 0.5373], ["Ga", 0.3348, 0.5001, 0.5389], ["Ga", 0.4995, 0.8332, 0.5395], ["Ga", 0.5014, 0.3347, 0.5382], ["Ga", 0.6664, 0.6662, 0.5384], ["Ga", 0.8338, 0.9996, 0.5382], ["Ga", 0.6669, 0.1669, 0.5382], ["Ga", 0.8333, 0.4997, 0.5377], ["Ga", 0.0018, 0.8336, 0.5382], ["Ga", 0.0004, 0.3337, 0.5378], ["N", 0.0, 0.5, 0.5247], ["N", 0.1667, 0.8333, 0.5247], ["N", 0.0, 0.0, 0.5247], ["N", 0.1667, 0.3333, 0.5247], ["N", 0.3333, 0.6667, 0.5247], ["N", 0.3333, 0.1667, 0.5247], ["N", 0.5, 0.5, 0.5247], ["N", 0.6667, 0.8333, 0.5247], ["N", 0.5, 0.0, 0.5247], ["N", 0.6667, 0.3333, 0.5247], ["N", 0.8333, 0.6667, 0.5247], ["N", 0.8333, 0.1667, 0.5247], ["Ga", 0.0, 0.5, 0.4833], ["Ga", 0.1667, 0.8333, 0.4833], ["Ga", 0.0, 0.0, 0.4833], ["Ga", 0.1667, 0.3333, 0.4833], ["Ga", 0.3333, 0.6667, 0.4833], ["Ga", 0.3333, 0.1667, 0.4833], ["Ga", 0.5, 0.5, 0.4833], ["Ga", 0.6667, 0.8333, 0.4833], ["Ga", 0.5, 0.0, 0.4833], ["Ga", 0.6667, 0.3333, 0.4833], ["Ga", 0.8333, 0.6667, 0.4833], ["Ga", 0.8333, 0.1667, 0.4833], ["N", 0.1667, 0.6667, 0.4698], ["N", 0.3333, 1.0, 0.4698], ["N", 0.1667, 0.1667, 0.4698], ["N", 0.3333, 0.5, 0.4698], ["N", 0.5, 0.8333, 0.4698], ["N", 0.5, 0.3333, 0.4698], ["N", 0.6667, 0.6667, 0.4698], ["N", 0.8333, 1.0, 0.4698], ["N", 0.6667, 0.1667, 0.4698], ["N", 0.8333, 0.5, 0.4698], ["N", 0.0, 0.8333, 0.4698], ["N", 1.0, 0.3333, 0.4698], ["Ga", 0.1667, 0.6667, 0.4284], ["Ga", 0.3333, 1.0, 0.4284], ["Ga", 0.1667, 0.1667, 0.4284], ["Ga", 0.3333, 0.5, 0.4284], ["Ga", 0.5, 0.8333, 0.4284], ["Ga", 0.5, 0.3333, 0.4284], ["Ga", 0.6667, 0.6667, 0.4284], ["Ga", 0.8333, 1.0, 0.4284], ["Ga", 0.6667, 0.1667, 0.4284], ["Ga", 0.8333, 0.5, 0.4284], ["Ga", 0.0, 0.8333, 0.4284], ["Ga", 1.0, 0.3333, 0.4284], ["N", 0.0, 0.5, 0.4149], ["N", 0.1667, 0.8333, 0.4149], ["N", 0.0, 0.0, 0.4149], ["N", 0.1667, 0.3333, 0.4149], ["N", 0.3333, 0.6667, 0.4149], ["N", 0.3333, 0.1667, 0.4149], ["N", 0.5, 0.5, 0.4149], ["N", 0.6667, 0.8333, 0.4149], ["N", 0.5, 0.0, 0.4149], ["N", 0.6667, 0.3333, 0.4149], ["N", 0.8333, 0.6667, 0.4149], ["N", 0.8333, 0.1667, 0.4149], ["Ga", 0.0, 0.5, 0.3735], ["Ga", 0.1667, 0.8333, 0.3735], ["Ga", 0.0, 0.0, 0.3735], ["Ga", 0.1667, 0.3333, 0.3735], ["Ga", 0.3333, 0.6667, 0.3735], ["Ga", 0.3333, 0.1667, 0.3735], ["Ga", 0.5, 0.5, 0.3735], ["Ga", 0.6667, 0.8333, 0.3735], ["Ga", 0.5, 0.0, 0.3735], ["Ga", 0.6667, 0.3333, 0.3735], ["Ga", 0.8333, 0.6667, 0.3735], ["Ga", 0.8333, 0.1667, 0.3735], ["N", 0.1667, 0.6667, 0.36], ["N", 0.3333, 1.0, 0.36], ["N", 0.1667, 0.1667, 0.36], ["N", 0.3333, 0.5, 0.36], ["N", 0.5, 0.8333, 0.36], ["N", 0.5, 0.3333, 0.36], ["N", 0.6667, 0.6667, 0.36], ["N", 0.8333, 1.0, 0.36], ["N", 0.6667, 0.1667, 0.36], ["N", 0.8333, 0.5, 0.36], ["N", 0.0, 0.8333, 0.36], ["N", 1.0, 0.3333, 0.36], ["H", 0.3333, 1.0, 0.3384], ["H", 0.1667, 0.1667, 0.3384], ["H", 0.3333, 0.5, 0.3384], ["H", 0.5, 0.8333, 0.3384], ["H", 0.6667, 0.6667, 0.3384], ["H", 0.6667, 0.1667, 0.3384], ["H", 0.8333, 0.5, 0.3384], ["H", 0.0, 0.8333, 0.3384], ["H", 1.0, 0.3333, 0.3384], ["Ga", 0.9929, 0.4912, 0.9974], ["Ga", 0.1684, 0.8322, 0.9971], ["Ga", 0.9995, 0.9965, 0.0027], ["Ga", 0.1636, 0.3294, 0.0029], ["Ga", 0.3317, 0.663, 0.0023], ["Ga", 0.3313, 0.1596, 0.9996], ["Ga", 0.4988, 0.496, 0.002], ["Ga", 0.6679, 0.8306, 0.9976], ["Ga", 0.5015, 0.9989, 0.9991], ["Ga", 0.6673, 0.3307, 0.0015], ["Ga", 0.8349, 0.6651, 0.001], ["Ga", 0.8341, 0.1625, 0.0008], ["N", 0.1612, 0.6608, 0.0119], ["N", 0.3342, 0.9955, 0.0136], ["N", 0.1664, 0.164, 0.0142], ["N", 0.3319, 0.4963, 0.0148], ["N", 0.5026, 0.8294, 0.0129], ["N", 0.4987, 0.3291, 0.0138], ["N", 0.6652, 0.6651, 0.013], ["N", 0.8296, 0.992, 0.0141], ["N", 0.6674, 0.1643, 0.0139], ["N", 0.8332, 0.4984, 0.0137], ["N", 0.0037, 0.831, 0.0139], ["N", 0.9986, 0.3314, 0.0143], ["Ga", 0.1647, 0.6661, 0.0539], ["Ga", 0.3333, 0.9989, 0.0544], ["Ga", 0.1672, 0.1663, 0.0553], ["Ga", 0.3333, 0.4997, 0.0557], ["Ga", 0.5015, 0.8336, 0.0545], ["Ga", 0.4996, 0.3322, 0.055], ["Ga", 0.6669, 0.6676, 0.0546], ["Ga", 0.8321, 0.9985, 0.0551], ["Ga", 0.6664, 0.1659, 0.0548], ["Ga", 0.834, 0.4999, 0.0548], ["Ga", 0.0015, 0.8329, 0.0549], ["Ga", 0.9994, 0.3337, 0.0551], ["N", 0.0, 0.5, 0.0684], ["N", 0.1667, 0.8333, 0.0684], ["N", 0.0, 0.0, 0.0684], ["N", 0.1667, 0.3333, 0.0684], ["N", 0.3333, 0.6667, 0.0684], ["N", 0.3333, 0.1667, 0.0684], ["N", 0.5, 0.5, 0.0684], ["N", 0.6667, 0.8333, 0.0684], ["N", 0.5, 0.0, 0.0684], ["N", 0.6667, 0.3333, 0.0684], ["N", 0.8333, 0.6667, 0.0684], ["N", 0.8333, 0.1667, 0.0684], ["Ga", 0.0, 0.5, 0.1098], ["Ga", 0.1667, 0.8333, 0.1098], ["Ga", 0.0, 0.0, 0.1098], ["Ga", 0.1667, 0.3333, 0.1098], ["Ga", 0.3333, 0.6667, 0.1098], ["Ga", 0.3333, 0.1667, 0.1098], ["Ga", 0.5, 0.5, 0.1098], ["Ga", 0.6667, 0.8333, 0.1098], ["Ga", 0.5, 0.0, 0.1098], ["Ga", 0.6667, 0.3333, 0.1098], ["Ga", 0.8333, 0.6667, 0.1098], ["Ga", 0.8333, 0.1667, 0.1098], ["N", 0.1667, 0.6667, 0.1233], ["N", 0.3333, 1.0, 0.1233], ["N", 0.1667, 0.1667, 0.1233], ["N", 0.3333, 0.5, 0.1233], ["N", 0.5, 0.8333, 0.1233], ["N", 0.5, 0.3333, 0.1233], ["N", 0.6667, 0.6667, 0.1233], ["N", 0.8333, 1.0, 0.1233], ["N", 0.6667, 0.1667, 0.1233], ["N", 0.8333, 0.5, 0.1233], ["N", 0.0, 0.8333, 0.1233], ["N", 1.0, 0.3333, 0.1233], ["Ga", 0.1667, 0.6667, 0.1647], ["Ga", 0.3333, 1.0, 0.1647], ["Ga", 0.1667, 0.1667, 0.1647], ["Ga", 0.3333, 0.5, 0.1647], ["Ga", 0.5, 0.8333, 0.1647], ["Ga", 0.5, 0.3333, 0.1647], ["Ga", 0.6667, 0.6667, 0.1647], ["Ga", 0.8333, 1.0, 0.1647], ["Ga", 0.6667, 0.1667, 0.1647], ["Ga", 0.8333, 0.5, 0.1647], ["Ga", 0.0, 0.8333, 0.1647], ["Ga", 1.0, 0.3333, 0.1647], ["N", 0.0, 0.5, 0.1782], ["N", 0.1667, 0.8333, 0.1782], ["N", 0.0, 0.0, 0.1782], ["N", 0.1667, 0.3333, 0.1782], ["N", 0.3333, 0.6667, 0.1782], ["N", 0.3333, 0.1667, 0.1782], ["N", 0.5, 0.5, 0.1782], ["N", 0.6667, 0.8333, 0.1782], ["N", 0.5, 0.0, 0.1782], ["N", 0.6667, 0.3333, 0.1782], ["N", 0.8333, 0.6667, 0.1782], ["N", 0.8333, 0.1667, 0.1782], ["Ga", 0.0, 0.5, 0.2196], ["Ga", 0.1667, 0.8333, 0.2196], ["Ga", 0.0, 0.0, 0.2196], ["Ga", 0.1667, 0.3333, 0.2196], ["Ga", 0.3333, 0.6667, 0.2196], ["Ga", 0.3333, 0.1667, 0.2196], ["Ga", 0.5, 0.5, 0.2196], ["Ga", 0.6667, 0.8333, 0.2196], ["Ga", 0.5, 0.0, 0.2196], ["Ga", 0.6667, 0.3333, 0.2196], ["Ga", 0.8333, 0.6667, 0.2196], ["Ga", 0.8333, 0.1667, 0.2196], ["N", 0.1667, 0.6667, 0.2332], ["N", 0.3333, 1.0, 0.2332], ["N", 0.1667, 0.1667, 0.2332], ["N", 0.3333, 0.5, 0.2332], ["N", 0.5, 0.8333, 0.2332], ["N", 0.5, 0.3333, 0.2332], ["N", 0.6667, 0.6667, 0.2332], ["N", 0.8333, 1.0, 0.2332], ["N", 0.6667, 0.1667, 0.2332], ["N", 0.8333, 0.5, 0.2332], ["N", 0.0, 0.8333, 0.2332], ["N", 1.0, 0.3333, 0.2332], ["H", 0.3333, 1.0, 0.2547], ["H", 0.1667, 0.1667, 0.2547], ["H", 0.3333, 0.5, 0.2547], ["H", 0.5, 0.8333, 0.2547], ["H", 0.6667, 0.6667, 0.2547], ["H", 0.6667, 0.1667, 0.2547], ["H", 0.8333, 0.5, 0.2547], ["H", 0.0, 0.8333, 0.2547], ["H", 1.0, 0.3333, 0.2547], ["Mg", 0.9906, 0.4067, 0.7909], ["O", 0.2616, 0.9703, 0.8323], ["Mg", 0.6253, 0.5803, 0.8277], ["O", 0.0131, 0.9827, 0.8639], ["Mg", 0.4734, 0.2332, 0.7905], ["Ge", 0.1672, 0.82, 0.6708], ["O", 0.3045, 0.9246, 0.6955], ["O", 0.8269, 0.1544, 0.6301], ["O", 0.9593, 0.8725, 0.9155], ["O", 0.1204, 0.2799, 0.629], ["O", 0.7141, 0.0438, 0.7433], ["O", 0.7397, 0.2199, 0.9178], ["O", 0.0235, 0.1972, 0.736], ["Mg", 0.9252, 0.7304, 0.8155], ["O", 0.0302, 0.8396, 0.684], ["O", 0.7859, 0.2145, 0.6783], ["Mg", 0.7448, 0.4806, 0.7659], ["O", 0.4787, 0.6553, 0.6771], ["O", 0.89, 0.2008, 0.7859], ["Ge", 0.7208, 0.7566, 0.7632], ["O", 0.7282, 0.4983, 0.8603], ["Ge", 0.3193, 0.4883, 0.9502], ["O", 0.3128, 0.7642, 0.8575], ["Ge", 0.9304, 0.2142, 0.6601], ["O", 0.7475, 0.6485, 0.7865], ["Mg", 0.8572, 0.6802, 0.7037], ["O", 0.5574, 0.223, 0.681], ["O", 0.6899, 0.3672, 0.6315], ["Mg", 0.4891, 0.3157, 0.9463], ["O", 0.3123, 0.9332, 0.8918], ["O", 0.8465, 0.1472, 0.9634], ["O", 0.608, 0.9946, 0.8708], ["Mg", 0.3453, 0.8233, 0.9448], ["O", 0.3325, 0.6456, 0.9625], ["O", 0.1253, 0.426, 0.8226], ["O", 0.0794, 0.7307, 0.7954], ["O", 0.4641, 0.8096, 0.9137], ["O", 0.9133, 0.1239, 0.9051], ["O", 0.6884, 0.6553, 0.9005], ["O", 0.2574, 0.2257, 0.676], ["O", 0.8337, 0.5159, 0.6816], ["O", 0.5304, 0.3694, 0.7599], ["O", 0.3779, 0.5017, 0.737], ["Ge", 0.0698, 0.6767, 0.7597], ["Ge", 0.5324, 0.7793, 0.807], ["O", 0.1678, 0.3418, 0.9625], ["O", 0.6787, 0.6872, 0.7285], ["Ge", 0.6115, 0.6751, 0.6532], ["O", 0.7891, 0.747, 0.8411], ["O", 0.2821, 0.1909, 0.7301], ["Ge", 0.8039, 0.3698, 0.9391], ["O", 0.3278, 0.1589, 0.9614], ["Mg", 0.2872, 0.0169, 0.7351], ["Mg", 0.1712, 0.002, 0.9404], ["Mg", 0.3255, 0.6421, 0.7571], ["O", 0.5657, 0.3723, 0.8197], ["Ge", 0.6091, 0.1159, 0.6632], ["Mg", 0.0101, 0.1716, 0.9437], ["O", 0.1921, 0.8487, 0.9588], ["Mg", 0.4643, 0.3204, 0.6629], ["O", 0.5675, 0.9592, 0.682], ["Ge", 0.4458, 0.8853, 0.8829], ["O", 0.1619, 0.2795, 0.8704], ["O", 0.5546, 0.7304, 0.7728], ["O", 0.9731, 0.0927, 0.6741], ["O", 0.1162, 0.5448, 0.7629], ["Ge", 0.1356, 0.5361, 0.6541], ["Ge", 0.5078, 0.6208, 0.7116], ["Mg", 0.8606, 0.9432, 0.8329], ["Ge", 0.6758, 0.4917, 0.896], ["O", 0.9848, 0.5034, 0.6317], ["O", 0.7364, 0.3173, 0.7417], ["Ge", 0.2039, 0.8492, 0.8612], ["O", 0.2276, 0.8253, 0.7496], ["O", 0.0629, 0.3802, 0.6736], ["Mg", 0.9084, 0.889, 0.6582], ["Ge", 0.4206, 0.3597, 0.7327], ["O", 0.1517, 0.6568, 0.6798], ["Ge", 0.0933, 0.2641, 0.8354], ["O", 0.1739, 0.1586, 0.9157], ["O", 0.69, 0.8253, 0.6319], ["O", 0.4788, 0.0375, 0.735], ["O", 0.8397, 0.4579, 0.8036], ["O", 0.0301, 0.7352, 0.86], ["Mg", 0.283, 0.6107, 0.831], ["Ge", 0.8842, 0.0985, 0.7564], ["Mg", 0.7416, 0.3379, 0.7007], ["O", 0.0528, 0.0025, 0.6296], ["Mg", 0.7394, 0.1266, 0.8154], ["O", 0.2902, 0.0641, 0.7831], ["O", 0.7422, 0.2518, 0.846], ["Ge", 0.8335, 0.5165, 0.6451], ["O", 0.751, 0.7238, 0.676], ["O", 0.5921, 0.1402, 0.7889], ["O", 0.9566, 0.4498, 0.9592], ["O", 0.6608, 0.3354, 0.9622], ["O", 0.6979, 0.8318, 0.9535], ["O", 0.364, 0.7558, 0.7985], ["Mg", 0.3234, 0.3347, 0.8963], ["Ge", 0.721, 0.3836, 0.8325], ["Mg", 0.5534, 0.6929, 0.9196], ["O", 0.5225, 0.0572, 0.6317], ["O", 0.9123, 0.6277, 0.7419], ["O", 0.0001, 0.9344, 0.8075], ["O", 0.6825, 0.9289, 0.8157], ["O", 0.2748, 0.5914, 0.6315], ["O", 0.8607, 0.9266, 0.7613], ["Ge", 0.6408, 0.1446, 0.7533], ["O", 0.8638, 0.6735, 0.6301], ["Ge", 0.446, 0.9021, 0.7087], ["O", 0.9156, 0.1463, 0.8416], ["Mg", 0.6835, 0.0439, 0.9404], ["Mg", 0.1211, 0.1776, 0.7057], ["Ge", 0.0456, 0.1068, 0.8888], ["Mg", 0.784, 0.1677, 0.8798], ["Mg", 0.2827, 0.8785, 0.7919], ["O", 0.8131, 0.4958, 0.9149], ["O", 0.205, 0.2154, 0.8174], ["O", 0.475, 0.6328, 0.8294], ["O", 0.3414, 0.2102, 0.6283], ["Ge", 0.1734, 0.0448, 0.8108], ["O", 0.434, 0.7514, 0.7238], ["O", 0.8375, 0.6808, 0.9627], ["Mg", 0.8879, 0.7784, 0.8777], ["O", 0.9982, 0.9931, 0.963], ["O", 0.36, 0.5094, 0.9146], ["O", 0.508, 0.3561, 0.9051], ["Ge", 0.8614, 0.8302, 0.9462], ["O", 0.4701, 0.4813, 0.9624], ["O", 0.201, 0.8405, 0.6348], ["O", 0.5123, 0.4482, 0.7014], ["O", 0.5332, 0.5128, 0.6349], ["Ge", 0.1774, 0.1703, 0.6435], ["O", 0.5124, 0.9775, 0.9615]]}, "structure_after_r2scan": {"lattice_angstrom": [[9.567, 5.524, 0.0], [-9.567, 5.524, 0.0], [0.0, 0.0, 47.303]], "sites_fractional": [["Ga", 0.0009, 0.5038, 0.5908], ["Ga", 0.1703, 0.8393, 0.5958], ["Ga", 0.0063, 0.0037, 0.5915], ["Ga", 0.1676, 0.3341, 0.5913], ["Ga", 0.3265, 0.6616, 0.5949], ["Ga", 0.3393, 0.1717, 0.5914], ["Ga", 0.5053, 0.5017, 0.5952], ["Ga", 0.669, 0.8355, 0.5933], ["Ga", 0.5057, 0.0082, 0.5947], ["Ga", 0.6707, 0.3352, 0.5926], ["Ga", 0.8373, 0.6712, 0.5912], ["Ga", 0.8387, 0.1704, 0.592], ["N", 0.1679, 0.6721, 0.5801], ["N", 0.3364, 0.0022, 0.5803], ["N", 0.1705, 0.1691, 0.5778], ["N", 0.3385, 0.5016, 0.5805], ["N", 0.4975, 0.8335, 0.5823], ["N", 0.5067, 0.3392, 0.5795], ["N", 0.6678, 0.6681, 0.5796], ["N", 0.8364, 0.001, 0.5795], ["N", 0.6713, 0.1699, 0.579], ["N", 0.8355, 0.5028, 0.5784], ["N", 0.0057, 0.8367, 0.5794], ["N", 0.0031, 0.339, 0.5786], ["Ga", 0.1674, 0.6684, 0.5386], ["Ga", 0.3335, 0.9997, 0.5389], ["Ga", 0.1672, 0.1668, 0.5375], ["Ga", 0.3349, 0.5005, 0.5389], ["Ga", 0.4992, 0.8335, 0.5395], ["Ga", 0.5011, 0.3349, 0.5384], ["Ga", 0.6661, 0.6663, 0.5385], ["Ga", 0.8337, 0.9998, 0.5383], ["Ga", 0.6668, 0.167, 0.5382], ["Ga", 0.8332, 0.5, 0.5377], ["Ga", 0.0017, 0.8339, 0.5383], ["Ga", 0.0002, 0.3339, 0.5377], ["N", 0.0, 0.5, 0.5247], ["N", 0.1667, 0.8333, 0.5247], ["N", 0.0, 0.0, 0.5247], ["N", 0.1667, 0.3333, 0.5247], ["N", 0.3333, 0.6667, 0.5247], ["N", 0.3333, 0.1667, 0.5247], ["N", 0.5, 0.5, 0.5247], ["N", 0.6667, 0.8333, 0.5247], ["N", 0.5, 0.0, 0.5247], ["N", 0.6667, 0.3333, 0.5247], ["N", 0.8333, 0.6667, 0.5247], ["N", 0.8333, 0.1667, 0.5247], ["Ga", 0.0, 0.5, 0.4833], ["Ga", 0.1667, 0.8333, 0.4833], ["Ga", 0.0, 0.0, 0.4833], ["Ga", 0.1667, 0.3333, 0.4833], ["Ga", 0.3333, 0.6667, 0.4833], ["Ga", 0.3333, 0.1667, 0.4833], ["Ga", 0.5, 0.5, 0.4833], ["Ga", 0.6667, 0.8333, 0.4833], ["Ga", 0.5, 0.0, 0.4833], ["Ga", 0.6667, 0.3333, 0.4833], ["Ga", 0.8333, 0.6667, 0.4833], ["Ga", 0.8333, 0.1667, 0.4833], ["N", 0.1667, 0.6667, 0.4698], ["N", 0.3333, 1.0, 0.4698], ["N", 0.1667, 0.1667, 0.4698], ["N", 0.3333, 0.5, 0.4698], ["N", 0.5, 0.8333, 0.4698], ["N", 0.5, 0.3333, 0.4698], ["N", 0.6667, 0.6667, 0.4698], ["N", 0.8333, 1.0, 0.4698], ["N", 0.6667, 0.1667, 0.4698], ["N", 0.8333, 0.5, 0.4698], ["N", 0.0, 0.8333, 0.4698], ["N", 1.0, 0.3333, 0.4698], ["Ga", 0.1667, 0.6667, 0.4284], ["Ga", 0.3333, 1.0, 0.4284], ["Ga", 0.1667, 0.1667, 0.4284], ["Ga", 0.3333, 0.5, 0.4284], ["Ga", 0.5, 0.8333, 0.4284], ["Ga", 0.5, 0.3333, 0.4284], ["Ga", 0.6667, 0.6667, 0.4284], ["Ga", 0.8333, 1.0, 0.4284], ["Ga", 0.6667, 0.1667, 0.4284], ["Ga", 0.8333, 0.5, 0.4284], ["Ga", 0.0, 0.8333, 0.4284], ["Ga", 1.0, 0.3333, 0.4284], ["N", 0.0, 0.5, 0.4149], ["N", 0.1667, 0.8333, 0.4149], ["N", 0.0, 0.0, 0.4149], ["N", 0.1667, 0.3333, 0.4149], ["N", 0.3333, 0.6667, 0.4149], ["N", 0.3333, 0.1667, 0.4149], ["N", 0.5, 0.5, 0.4149], ["N", 0.6667, 0.8333, 0.4149], ["N", 0.5, 0.0, 0.4149], ["N", 0.6667, 0.3333, 0.4149], ["N", 0.8333, 0.6667, 0.4149], ["N", 0.8333, 0.1667, 0.4149], ["Ga", 0.0, 0.5, 0.3735], ["Ga", 0.1667, 0.8333, 0.3735], ["Ga", 0.0, 0.0, 0.3735], ["Ga", 0.1667, 0.3333, 0.3735], ["Ga", 0.3333, 0.6667, 0.3735], ["Ga", 0.3333, 0.1667, 0.3735], ["Ga", 0.5, 0.5, 0.3735], ["Ga", 0.6667, 0.8333, 0.3735], ["Ga", 0.5, 0.0, 0.3735], ["Ga", 0.6667, 0.3333, 0.3735], ["Ga", 0.8333, 0.6667, 0.3735], ["Ga", 0.8333, 0.1667, 0.3735], ["N", 0.1667, 0.6667, 0.36], ["N", 0.3333, 1.0, 0.36], ["N", 0.1667, 0.1667, 0.36], ["N", 0.3333, 0.5, 0.36], ["N", 0.5, 0.8333, 0.36], ["N", 0.5, 0.3333, 0.36], ["N", 0.6667, 0.6667, 0.36], ["N", 0.8333, 1.0, 0.36], ["N", 0.6667, 0.1667, 0.36], ["N", 0.8333, 0.5, 0.36], ["N", 0.0, 0.8333, 0.36], ["N", 1.0, 0.3333, 0.36], ["H", 0.3333, 1.0, 0.3384], ["H", 0.1667, 0.1667, 0.3384], ["H", 0.3333, 0.5, 0.3384], ["H", 0.5, 0.8333, 0.3384], ["H", 0.6667, 0.6667, 0.3384], ["H", 0.6667, 0.1667, 0.3384], ["H", 0.8333, 0.5, 0.3384], ["H", 0.0, 0.8333, 0.3384], ["H", 1.0, 0.3333, 0.3384], ["Ga", 0.9927, 0.495, 0.9982], ["Ga", 0.1646, 0.8336, 0.9976], ["Ga", 0.9967, 0.9972, 0.0024], ["Ga", 0.1601, 0.3289, 0.003], ["Ga", 0.3302, 0.6627, 0.0029], ["Ga", 0.3292, 0.1604, 0.9993], ["Ga", 0.4966, 0.4964, 0.0022], ["Ga", 0.6646, 0.8303, 0.9968], ["Ga", 0.4987, 0.9995, 0.9978], ["Ga", 0.6657, 0.3327, 0.0015], ["Ga", 0.8327, 0.6669, 0.0015], ["Ga", 0.828, 0.1618, 0.9999], ["N", 0.1608, 0.663, 0.0123], ["N", 0.3327, 0.9966, 0.0133], ["N", 0.1642, 0.1642, 0.0141], ["N", 0.329, 0.4954, 0.015], ["N", 0.5007, 0.8313, 0.0124], ["N", 0.4967, 0.3295, 0.0138], ["N", 0.6625, 0.6657, 0.0132], ["N", 0.8269, 0.9933, 0.0136], ["N", 0.6631, 0.1645, 0.0134], ["N", 0.8317, 0.4998, 0.0139], ["N", 0.0015, 0.8331, 0.0143], ["N", 0.9944, 0.331, 0.0138], ["Ga", 0.1646, 0.6665, 0.0542], ["Ga", 0.3335, 0.9992, 0.0542], ["Ga", 0.167, 0.1661, 0.0552], ["Ga", 0.3329, 0.4995, 0.0559], ["Ga", 0.5017, 0.8345, 0.0542], ["Ga", 0.4993, 0.3321, 0.055], ["Ga", 0.6665, 0.6678, 0.0547], ["Ga", 0.8317, 0.9987, 0.0547], ["Ga", 0.6657, 0.1657, 0.0546], ["Ga", 0.8336, 0.5001, 0.055], ["Ga", 0.0013, 0.8335, 0.055], ["Ga", 0.9985, 0.3334, 0.0549], ["N", 0.0, 0.5, 0.0684], ["N", 0.1667, 0.8333, 0.0684], ["N", 0.0, 0.0, 0.0684], ["N", 0.1667, 0.3333, 0.0684], ["N", 0.3333, 0.6667, 0.0684], ["N", 0.3333, 0.1667, 0.0684], ["N", 0.5, 0.5, 0.0684], ["N", 0.6667, 0.8333, 0.0684], ["N", 0.5, 0.0, 0.0684], ["N", 0.6667, 0.3333, 0.0684], ["N", 0.8333, 0.6667, 0.0684], ["N", 0.8333, 0.1667, 0.0684], ["Ga", 0.0, 0.5, 0.1098], ["Ga", 0.1667, 0.8333, 0.1098], ["Ga", 0.0, 0.0, 0.1098], ["Ga", 0.1667, 0.3333, 0.1098], ["Ga", 0.3333, 0.6667, 0.1098], ["Ga", 0.3333, 0.1667, 0.1098], ["Ga", 0.5, 0.5, 0.1098], ["Ga", 0.6667, 0.8333, 0.1098], ["Ga", 0.5, 0.0, 0.1098], ["Ga", 0.6667, 0.3333, 0.1098], ["Ga", 0.8333, 0.6667, 0.1098], ["Ga", 0.8333, 0.1667, 0.1098], ["N", 0.1667, 0.6667, 0.1233], ["N", 0.3333, 1.0, 0.1233], ["N", 0.1667, 0.1667, 0.1233], ["N", 0.3333, 0.5, 0.1233], ["N", 0.5, 0.8333, 0.1233], ["N", 0.5, 0.3333, 0.1233], ["N", 0.6667, 0.6667, 0.1233], ["N", 0.8333, 1.0, 0.1233], ["N", 0.6667, 0.1667, 0.1233], ["N", 0.8333, 0.5, 0.1233], ["N", 0.0, 0.8333, 0.1233], ["N", 1.0, 0.3333, 0.1233], ["Ga", 0.1667, 0.6667, 0.1647], ["Ga", 0.3333, 1.0, 0.1647], ["Ga", 0.1667, 0.1667, 0.1647], ["Ga", 0.3333, 0.5, 0.1647], ["Ga", 0.5, 0.8333, 0.1647], ["Ga", 0.5, 0.3333, 0.1647], ["Ga", 0.6667, 0.6667, 0.1647], ["Ga", 0.8333, 1.0, 0.1647], ["Ga", 0.6667, 0.1667, 0.1647], ["Ga", 0.8333, 0.5, 0.1647], ["Ga", 0.0, 0.8333, 0.1647], ["Ga", 1.0, 0.3333, 0.1647], ["N", 0.0, 0.5, 0.1782], ["N", 0.1667, 0.8333, 0.1782], ["N", 0.0, 0.0, 0.1782], ["N", 0.1667, 0.3333, 0.1782], ["N", 0.3333, 0.6667, 0.1782], ["N", 0.3333, 0.1667, 0.1782], ["N", 0.5, 0.5, 0.1782], ["N", 0.6667, 0.8333, 0.1782], ["N", 0.5, 0.0, 0.1782], ["N", 0.6667, 0.3333, 0.1782], ["N", 0.8333, 0.6667, 0.1782], ["N", 0.8333, 0.1667, 0.1782], ["Ga", 0.0, 0.5, 0.2196], ["Ga", 0.1667, 0.8333, 0.2196], ["Ga", 0.0, 0.0, 0.2196], ["Ga", 0.1667, 0.3333, 0.2196], ["Ga", 0.3333, 0.6667, 0.2196], ["Ga", 0.3333, 0.1667, 0.2196], ["Ga", 0.5, 0.5, 0.2196], ["Ga", 0.6667, 0.8333, 0.2196], ["Ga", 0.5, 0.0, 0.2196], ["Ga", 0.6667, 0.3333, 0.2196], ["Ga", 0.8333, 0.6667, 0.2196], ["Ga", 0.8333, 0.1667, 0.2196], ["N", 0.1667, 0.6667, 0.2332], ["N", 0.3333, 1.0, 0.2332], ["N", 0.1667, 0.1667, 0.2332], ["N", 0.3333, 0.5, 0.2332], ["N", 0.5, 0.8333, 0.2332], ["N", 0.5, 0.3333, 0.2332], ["N", 0.6667, 0.6667, 0.2332], ["N", 0.8333, 1.0, 0.2332], ["N", 0.6667, 0.1667, 0.2332], ["N", 0.8333, 0.5, 0.2332], ["N", 0.0, 0.8333, 0.2332], ["N", 1.0, 0.3333, 0.2332], ["H", 0.3333, 1.0, 0.2547], ["H", 0.1667, 0.1667, 0.2547], ["H", 0.3333, 0.5, 0.2547], ["H", 0.5, 0.8333, 0.2547], ["H", 0.6667, 0.6667, 0.2547], ["H", 0.6667, 0.1667, 0.2547], ["H", 0.8333, 0.5, 0.2547], ["H", 0.0, 0.8333, 0.2547], ["H", 1.0, 0.3333, 0.2547], ["Mg", 0.9774, 0.4216, 0.7914], ["O", 0.2498, 0.0003, 0.8324], ["Mg", 0.6067, 0.5966, 0.8255], ["O", 0.9937, 0.9908, 0.8636], ["Mg", 0.4565, 0.2472, 0.7924], ["Ge", 0.1581, 0.8263, 0.6702], ["O", 0.2938, 0.9348, 0.6947], ["O", 0.8268, 0.1615, 0.6299], ["O", 0.9399, 0.8733, 0.9147], ["O", 0.1232, 0.2901, 0.6287], ["O", 0.6986, 0.059, 0.7438], ["O", 0.7603, 0.2675, 0.9162], ["O", 0.0082, 0.2151, 0.7356], ["Mg", 0.9139, 0.7471, 0.8164], ["O", 0.0215, 0.8454, 0.6836], ["O", 0.7761, 0.2269, 0.6776], ["Mg", 0.7291, 0.4933, 0.7663], ["O", 0.4704, 0.6659, 0.6771], ["O", 0.8763, 0.2156, 0.786], ["Ge", 0.7085, 0.7738, 0.7634], ["O", 0.7374, 0.512, 0.8622], ["Ge", 0.3123, 0.4836, 0.9507], ["O", 0.3161, 0.8059, 0.856], ["Ge", 0.9192, 0.2202, 0.661], ["O", 0.7321, 0.6622, 0.7863], ["Mg", 0.8523, 0.6874, 0.703], ["O", 0.547, 0.2334, 0.6811], ["O", 0.6891, 0.3672, 0.6313], ["Mg", 0.4865, 0.3181, 0.9461], ["O", 0.2929, 0.9545, 0.8927], ["O", 0.8274, 0.1482, 0.9621], ["O", 0.5986, 0.0189, 0.8905], ["Mg", 0.3291, 0.8128, 0.9466], ["O", 0.3299, 0.6426, 0.9632], ["O", 0.1098, 0.4441, 0.8242], ["O", 0.0644, 0.7454, 0.7954], ["O", 0.403, 0.7747, 0.9118], ["O", 0.9086, 0.1393, 0.9048], ["O", 0.6647, 0.661, 0.8983], ["O", 0.2457, 0.2304, 0.6762], ["O", 0.8274, 0.5222, 0.6814], ["O", 0.5139, 0.3838, 0.7618], ["O", 0.3641, 0.5161, 0.7379], ["Ge", 0.0548, 0.6906, 0.7598], ["Ge", 0.5148, 0.7983, 0.8079], ["O", 0.1583, 0.3386, 0.9627], ["O", 0.6635, 0.7027, 0.7291], ["Ge", 0.6037, 0.6804, 0.6538], ["O", 0.7709, 0.7573, 0.8405], ["O", 0.2665, 0.2068, 0.7305], ["Ge", 0.8127, 0.4064, 0.9394], ["O", 0.3253, 0.1602, 0.9609], ["Mg", 0.2703, 0.0305, 0.7341], ["Mg", 0.1672, 0.0052, 0.94], ["Mg", 0.3094, 0.6547, 0.7572], ["O", 0.5509, 0.3886, 0.8219], ["Ge", 0.5981, 0.1268, 0.6631], ["Mg", 0.9938, 0.1727, 0.9439], ["O", 0.183, 0.8498, 0.9592], ["Mg", 0.4521, 0.3302, 0.6643], ["O", 0.5589, 0.9733, 0.6829], ["Ge", 0.4238, 0.8994, 0.8873], ["O", 0.1545, 0.287, 0.8699], ["O", 0.547, 0.7565, 0.7739], ["O", 0.9574, 0.0981, 0.6758], ["O", 0.1011, 0.5587, 0.7631], ["Ge", 0.1327, 0.5418, 0.6543], ["Ge", 0.4948, 0.6338, 0.7121], ["Mg", 0.8439, 0.9569, 0.8338], ["Ge", 0.6662, 0.5036, 0.8963], ["O", 0.9825, 0.5075, 0.6318], ["O", 0.7175, 0.3296, 0.742], ["Ge", 0.1946, 0.8774, 0.8607], ["O", 0.2099, 0.8398, 0.7491], ["O", 0.0592, 0.385, 0.6738], ["Mg", 0.8988, 0.9013, 0.6595], ["Ge", 0.4062, 0.374, 0.7342], ["O", 0.1446, 0.6637, 0.6793], ["Ge", 0.0798, 0.2811, 0.8361], ["O", 0.167, 0.1583, 0.9146], ["O", 0.683, 0.8284, 0.632], ["O", 0.4616, 0.0489, 0.7351], ["O", 0.8197, 0.4616, 0.8042], ["O", 0.023, 0.7549, 0.858], ["Mg", 0.2663, 0.6322, 0.832], ["Ge", 0.8704, 0.1149, 0.7561], ["Mg", 0.7308, 0.3466, 0.701], ["O", 0.0429, 0.009, 0.6304], ["Mg", 0.7254, 0.1444, 0.8146], ["O", 0.2727, 0.0801, 0.7824], ["O", 0.7076, 0.2487, 0.8464], ["Ge", 0.8292, 0.5185, 0.645], ["O", 0.7432, 0.7307, 0.6766], ["O", 0.5726, 0.1512, 0.7891], ["O", 0.9642, 0.4739, 0.9594], ["O", 0.6616, 0.3443, 0.9621], ["O", 0.6851, 0.8203, 0.9544], ["O", 0.3468, 0.7719, 0.7982], ["Mg", 0.3163, 0.3347, 0.8959], ["Ge", 0.7051, 0.394, 0.8339], ["Mg", 0.5339, 0.6995, 0.9193], ["O", 0.5177, 0.0637, 0.6313], ["O", 0.8967, 0.6383, 0.7421], ["O", 0.982, 0.9487, 0.8073], ["O", 0.6574, 0.9464, 0.8206], ["O", 0.2727, 0.5996, 0.6318], ["O", 0.8482, 0.9437, 0.7612], ["Ge", 0.6218, 0.157, 0.7536], ["O", 0.856, 0.6735, 0.63], ["Ge", 0.4338, 0.9148, 0.7089], ["O", 0.9012, 0.1647, 0.8421], ["Mg", 0.6697, 0.0826, 0.9361], ["Mg", 0.1105, 0.2009, 0.7053], ["Ge", 0.0362, 0.1155, 0.8887], ["Mg", 0.781, 0.1893, 0.8799], ["Mg", 0.2674, 0.8963, 0.7912], ["O", 0.8076, 0.5323, 0.9174], ["O", 0.1836, 0.2332, 0.8151], ["O", 0.4554, 0.6472, 0.829], ["O", 0.3378, 0.2128, 0.6288], ["Ge", 0.155, 0.0628, 0.8097], ["O", 0.4198, 0.7628, 0.7238], ["O", 0.8406, 0.6875, 0.9635], ["Mg", 0.87, 0.7837, 0.8771], ["O", 0.9905, 0.9959, 0.9626], ["O", 0.3505, 0.5045, 0.9152], ["O", 0.5031, 0.3584, 0.9046], ["Ge", 0.8518, 0.8305, 0.9465], ["O", 0.4618, 0.4757, 0.963], ["O", 0.1949, 0.8485, 0.6344], ["O", 0.4983, 0.4598, 0.7027], ["O", 0.5266, 0.5171, 0.6357], ["Ge", 0.1739, 0.1763, 0.6431], ["O", 0.5024, 0.9788, 0.9595]]}, "definitions": "The barrier for holes is the channel's valence edge less the insulator's, and that for electrons is the insulator's conduction edge less the channel's. By our own rule, the glass's valence edge passes over one filled level for every 20 anions, which in oxides usually puts it 0.2 to 0.7 eV under the highest, and with nitrogen can put it further. Its conduction edge passes over up to as many empty levels that are spread over fewer than ten atoms.", "run_times": ["r²SCAN and HSE06 on the channel's crystal (4 atoms): 11 s on 16 vCPUs (Intel Xeon).", "melt, quench and vibrations of the glass with PET-MAD, 6 runs (120 atoms): 2,277 to 2,876 s each on 4 vCPUs (AMD EPYC).", "r²SCAN relaxation of the glass in the DFT code, 6 runs (120 atoms): 166 to 656 s each on 16 vCPUs (AMD EPYC, Intel Xeon).", "levels of the glass in the DFT code, once with HSE06 and twice with dielectric-dependent PBE0, 6 runs (120 atoms): 335 to 704 s each on 16 vCPUs (AMD EPYC).", "melt and quench of the insulator on the channel with PET-MAD, 10 runs (302 atoms): 1,591 to 2,232 s each on 16 vCPUs (AMD EPYC).", "r²SCAN relaxation of the stack in the DFT code, 10 runs (392 atoms): 380 to 859 s each on 16 vCPUs (AMD EPYC, Intel Xeon)."]}